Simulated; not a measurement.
{"formula": "Ge7F16", "space_group": "Cc", "property": "orbital make-up of the electronic states", "method": {"name": "r²SCAN+rVV10, with Löwdin's projections of the states", "program": "our DFT code", "known_error": "In our tests on 61 crystals, our DFT code and VASP agreed within 0.05 eV on a centre and 1 point on a share nine times in ten, but another choice of orbitals often changes a share by 10 to 60% of itself, and typically moves a centre by 0.1 eV, or by 0.3 for an early metal's d and 0.7 for a metal's p."}, "notes": ["Our DFT code projects the states on free atoms' orbitals, made orthogonal by Löwdin's method, and our own script averages over energy, so counts and shares are approximate.", "A shell's centre is the mean energy of the middle 80% of its filled states, over all its element's atoms, and its marks are the means around their 10% and 90% points. Its count includes its share of the bonds, so a formally empty shell has one too.", "What a shell has below the lowest energy that is counted, as in the 2s bands of N, O and F, is left out, so its count can be short.", "Energies are from the valence-band top, and states are counted down to −12 eV, or −17 for Ge 4s. A shell may have gaps between its marks, so its centre is a mean and needn't be a level. Weight in a distant band can pull a mark far out, and the centre too.", "The shares of the highest filled and the lowest empty state are means over any states that are degenerate with them. Those within 0.3 eV can differ, since a flatter band nearby can outweigh that state.", "The rest of the states lies in shells that aren't named, such as most elements' outer s, or in no orbital, as between the atoms.", "The remaining notes are on the crystal's structure and ground state.", "The gap of a halide in r²SCAN+rVV10 is typically 25 to 35% too narrow, by our tests."], "values": {"filled_shells": {"Ge 4s": {"electrons_per_atom": 1.5, "centre_eV": -3.8, "lower_mark_eV": -8.6, "upper_mark_eV": -0.2}, "Ge 4p": {"electrons_per_atom": 0.9, "centre_eV": -3.68, "lower_mark_eV": -6.1, "upper_mark_eV": -0.3}, "F 2p": {"electrons_per_atom": 5.6, "centre_eV": -3.85, "lower_mark_eV": -6.5, "upper_mark_eV": -2.2}}, "shares_within_0.3_eV_of_the_valence_band_top_percent": {"Ge 4s": 45, "F 2p": 35, "Ge 4p": 19, "the rest": 1}, "shares_within_0.3_eV_of_the_conduction_band_bottom_percent": {"Ge 4p": 69, "F 2p": 11, "Ge 4s": 9, "the rest": 11}, "shares_of_the_highest_filled_state_percent": {"Ge 4s": 46, "F 2p": 34, "Ge 4p": 19, "the rest": 1}, "shares_of_the_lowest_empty_state_percent": {"Ge 4p": 65, "F 2p": 12, "Ge 4s": 11, "the rest": 12}}, "structure": {"cell": {"a": 17.753, "b": 7.405, "c": 10.041, "beta": 89.93}, "sites": [["Ge", "4a", 0, 0.0583, 0], ["Ge", "4a", 0.0712, 0.4144, 0.6649], ["Ge", "4a", 0.1373, 0.1462, 0.2889], ["Ge", "4a", 0.2181, 0.3239, 0.95], ["Ge", "4a", 0.282, 0.1679, 0.5973], ["Ge", "4a", 0.3529, 0.3911, 0.2349], ["Ge", "4a", 0.4257, 0.0692, 0.8897], ["F", "4a", 0.0624, 0.1428, 0.4365], ["F", "4a", 0.069, 0.3287, 0.2165], ["F", "4a", 0.0784, 0.0234, 0.7126], ["F", "4a", 0.138, 0.4568, 0.9039], ["F", "4a", 0.1598, 0.143, 0.0077], ["F", "4a", 0.2186, 0.4269, 0.1117], ["F", "4a", 0.2189, 0.2257, 0.7831], ["F", "4a", 0.2802, 0.4941, 0.3898], ["F", "4a", 0.3004, 0.1954, 0.9901], ["F", "4a", 0.338, 0.023, 0.7026], ["F", "4a", 0.3481, 0.3659, 0.6574], ["F", "4a", 0.3734, 0.136, 0.4486], ["F", "4a", 0.4312, 0.4956, 0.3457], ["F", "4a", 0.4464, 0.3779, 0.0875], ["F", "4a", 0.4896, 0.1147, 0.292], ["F", "4a", 0.4931, 0.0079, 0.0452]], "relaxed_in": "r²SCAN+rVV10", "starting_structure": "a calculated one from the Materials Project"}, "ground_state": {"method": "r²SCAN+rVV10", "program": "our DFT code", "energy_above_hull_meV_per_atom": 9, "magnetic_order": "none"}, "run_times": {"this_property": ["Our DFT code, r²SCAN+rVV10 single point with density of states (46 atoms, 48 k-points, 384-point k-mesh for the density of states): 6.3 min on 16 vCPUs (AMD EPYC)."]}}